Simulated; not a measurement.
{"formula": "Ti2Ta2C3", "space_group": "C2/m", "property": "surface energy and work function", "of": {"face": "(1 0 0)", "termination": "half a plane of C, with Ta at 1.25 Å beneath it as cut"}, "method": {"name": "r²SCAN on a slab", "program": "dft", "known_error": "In our r²SCAN tests, work functions were 0.2 eV too low on average and up to 0.7 (37 faces of 16 crystals), and five elements' mean surface energies within 21% of measurement; compounds' are untested."}, "notes": ["The surface stress is rough: in our test on one face of a metal, it went from 0.8 to 1.9 N/m with the mesh and the thickness.", "The cut leaves half of one plane on each side, and a face that ends in a whole plane can have very different values.", "The slab is bare and stoichiometric. A learned potential (PET-OMat) chose its cut and starting positions, from which r²SCAN relaxed it. A reconstruction may have been missed, and no other thickness was tried.", "The values leave out spin–orbit coupling."], "structure": {"cell": {"a": 10.37, "b": 3.117, "c": 5.326, "beta": 101.69}, "sites": [["Ti", "4i", 0.1375, 0, 0.3663], ["Ta", "4i", 0.377, 0, 0.1182], ["C", "2a", 0, 0, 0], ["C", "4i", 0.2496, 0, 0.7477]], "relaxed_in": "r²SCAN", "starting_structure": "a calculated one from the Alexandria database", "slab": {"atoms": 42, "thickness_A": 15.2, "surface_cell": {"a": 5.33, "b": 6.23, "gamma": 90.0}}}, "values": {"surface_energy_J_per_m2": 3.12, "work_function_eV": 5.15, "tensile_surface_stress_averaged_over_directions_N_per_m": 1.8, "outer_atoms_move_out_from_slab_middle_A": {"C": -0.16}}, "ground_state": {"method": "r²SCAN", "program": "dft", "energy_above_hull_meV_per_atom": 21, "magnetic_order": "none"}, "notes_on_the_results": {"notes": ["The cut breaks 24.1 Ti–Ta (3.17 Å), 12.0 Ta–C (2.19 Å), 6.0 Ta–Ta (3.07 Å), 6.0 Ti–C (2.17 Å) and 6.0 Ti–Ti (3.44 Å) bonds per nm², for the two new faces together.", "Another cut of this face gives 3.47 J/m², as the mean of its two sides."]}, "run_times": {"this_property": ["The learned potential PET-OMat, first guess at the structure, which DFT may not use (7 atoms): 7 s on 4 vCPUs (Intel Xeon).", "The learned potential PET-OMat, screening and relaxations of candidate slabs, 3 runs (at most 112 atoms): from 31 s (1 face) to 2.1 min (15 faces) on 16 vCPUs, summing to 3.5 min.", "r²SCAN relaxation in a fixed cell, 2 runs (cell with vacuum): 2.1 min (28 atoms, 60 k-points, 7 steps) and 3.6 min (21 atoms, 84 k-points, 6 steps) on 4 vCPUs.", "r²SCAN relaxation in a fixed cell, 2 runs (cell with vacuum, 5 steps): 47 s (21 atoms, 84 k-points) and 75 s (42 atoms, 42 k-points) on 16 vCPUs (Intel Xeon).", "r²SCAN single point, 4 runs: from 72 s (7 atoms, 2,340 k-points) to 4.7 min (28 atoms, 126 k-points, cell with vacuum) on 4 vCPUs, summing to 8.7 min.", "r²SCAN single point, 4 runs: from 33 s (7 atoms, 2,574 k-points) to 91 s (42 atoms, 99 k-points, cell with vacuum) on 16 vCPUs (Intel Xeon), summing to 3.8 min.", "Together these used 3.5 vCPU-hours.", "These runs were for 4 cuts of its faces together."]}}